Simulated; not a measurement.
{"material": "amorphous Hf₅₂Al₃₂Zr₁₆ oxide", "nominal_atomic_percent": {"Al": 11.27, "Hf": 18.31, "O": 64.79, "Zr": 5.63}, "how_its_cells_were_made": "The learned potential PET-MAD-S 1.6 cooled 6 melts of about 100 atoms (starting temperature 4000 to 4500 K) at 88 to 98 K/ps, with its pressure corrected to DFT's, to 45% of their starting temperature, and then to 300 K in a few ps. VASP, in r²SCAN+rVV10 without spin, then relaxed each glass's atoms and volume at 0 K. Springs kept the hot anions from pairing. So fast a quench leaves more disorder than a real glass has, and the composition may really crystallise or unmix.", "cell": "Number 3 of 6. One cell's values scatter about the glass's.", "atoms_in_the_cell": {"Al": 12, "Hf": 19, "O": 66, "Zr": 5}, "structure": {"method": "A learned potential's quench, last relaxed in r²SCAN+rVV10 by our DFT code.", "cubic_cell_side_angstrom": 10.904, "positions_angstrom": {"Al": [[1.05, 1.4, 8.64], [1.15, 3.39, 1.45], [9.34, 9.45, 10.08], [10.22, 2.31, 10.79], [8.56, 6.31, 10.19], [2.17, 6.67, 5.43], [4.99, 7.34, 0.04], [2.99, 4.21, 3.6], [10.54, 9.98, 7.23], [0.55, 9.57, 4.49], [9.72, 1.45, 5.35], [3.77, 0.25, 2.47]], "Hf": [[0.75, 5.74, 10.35], [6.85, 1.96, 0.24], [6.94, 6.92, 7.22], [3.39, 3.61, 7.14], [8.46, 4.76, 2.44], [8.36, 1.23, 8.21], [0.2, 4.36, 4.45], [6.46, 9.65, 2.14], [5.26, 1.08, 6.47], [1.5, 10.62, 0.86], [9.48, 0.78, 2.43], [2.87, 10.07, 6.9], [6.14, 4.37, 9.05], [2.12, 7.21, 2.19], [3.22, 6.69, 8.3], [5.82, 2.71, 3.2], [4.85, 8.45, 4.63], [3.71, 1.53, 10.08], [7.63, 3.81, 5.59]], "O": [[9.41, 0.22, 6.67], [6.89, 3.39, 1.63], [4.11, 1.53, 3.61], [2.78, 5.52, 6.64], [1.8, 0.62, 9.99], [0.21, 3.8, 10.78], [1.94, 5.12, 1.45], [4.48, 5.04, 8.23], [3.2, 3.43, 5.15], [1.91, 5.56, 3.94], [3.03, 7.67, 4.11], [10.43, 4.13, 2.53], [0.45, 6.09, 5.82], [5.1, 3.13, 10.5], [8.72, 6.92, 6.54], [4.45, 7.99, 9.34], [7.54, 2.76, 9.33], [2.72, 2.89, 0.49], [6.65, 0.37, 7.65], [2.22, 2.69, 8.46], [6.8, 4.76, 7.04], [0.27, 1.63, 1.3], [4.6, 9.74, 2.93], [6.95, 8.66, 8.14], [8.8, 1.77, 0.74], [6.83, 4.38, 3.84], [5.48, 5.64, 10.67], [2.73, 5.52, 9.96], [0.44, 8.42, 3.18], [2.01, 0.27, 2.76], [4.07, 10.76, 8.43], [5.63, 0.66, 10.28], [1.7, 3.07, 3.16], [0.35, 2.49, 5.35], [6.35, 0.88, 2.08], [10.55, 0.18, 4.15], [1.09, 0.01, 7.56], [3.21, 1.29, 6.34], [8.74, 1.91, 3.86], [2.22, 8.83, 1.08], [2.02, 10.34, 5.08], [5.04, 2.63, 7.79], [8.13, 10.69, 9.72], [6.54, 8.39, 3.62], [6.27, 2.22, 5.18], [5.35, 7.16, 6.04], [8.77, 7.96, 10.86], [2.7, 8.08, 6.73], [0.32, 6.99, 0.93], [1.27, 6.97, 8.69], [7.26, 6.1, 9.07], [0.02, 8.8, 6.02], [3.93, 6.8, 1.37], [3.59, 0.33, 0.76], [8.76, 2.5, 6.58], [8.73, 6.71, 2.7], [8.53, 9.9, 2.31], [4.72, 10.05, 5.85], [8.55, 5.12, 0.52], [9.97, 6.0, 9.15], [4.39, 4.1, 2.61], [9.21, 4.67, 4.73], [10.09, 8.97, 8.55], [10.28, 1.66, 9.14], [6.0, 8.78, 0.37], [10.46, 9.96, 0.52]], "Zr": [[9.74, 8.1, 1.87], [3.86, 4.66, 0.61], [5.84, 9.81, 9.21], [10.49, 7.08, 7.36], [2.14, 1.48, 4.53]]}}, "density": {"method": "The volume that VASP's r²SCAN+rVV10 gave after the learned potential's quench.", "known_error": "It was 4% from the measured density (root mean square) in 45 oxide glasses and dense films.", "g_per_cm3": 6.7}, "thermal_conductivity": {"method": "Calculated by the harmonic theory of Allen and Feldman, in r²SCAN+rVV10 without spin, by our plane-wave PAW DFT code. That relaxed the cell's atoms again at its volume, to 0.003 eV/Å, and found its force constants by perturbation theory, at 500 eV and Γ. They were interpolated to 4×4×4 wavevectors, with the long-ranged forces of the Born charges. A mode's diffusivity sums its couplings to the others by the heat flux, and we gave that sum's delta function a Gaussian's standard deviation of 1.2 meV, which is four spacings of the lower half of the modes. The modes have Bose–Einstein statistics, and the structure is frozen at every temperature. Anharmonicity, the long free paths of sound waves, any electrons' heat and a film's interfaces are left out.", "known_error": "It usually reads low, and it failed its check on films. For about 55 bulk oxide glasses at room temperature, it gave a median 0.8 of the measured value, and 0.65 to 1.1 for eight in ten. About a quarter of those were measured as diffusivities, which we multiplied by our own heat capacities. For 19 oxide and nitride films the median was 0.8 too, but that range was 0.5 to 1.6, and it predicted the changes between one laboratory's films no better than assuming none. In–Zn and In–Ga–Zn oxides read 0.45 to 0.75, and no oxide of Hf or Zr could be checked. Other temperatures are nearly unchecked, and the cold values can be much lower still, as Si₃N₄'s was at 100 K.", "at_300_k_w_per_m_k": 0.797, "along_x_y_and_z_at_300_k_w_per_m_k": [0.82, 0.774, 0.796], "by_temperature_w_per_m_k": {"100 K": 0.383, "150 K": 0.532, "200 K": 0.646, "250 K": 0.733, "300 K": 0.797, "400 K": 0.88, "500 K": 0.928, "600 K": 0.958}}, "dielectric_response": {"method": "Perturbation theory in r²SCAN+rVV10 by our DFT code, on a shifted 2×2×2 mesh, with the ions' part from the harmonic modes at Γ. One soft mode can dominate that part in a cell.", "known_error": "These weren't themselves checked against measurements. In 356 oxide cells both constants were a median 2% above those of a method in VASP, whose static constant erred by about 25% against measured oxides. That one was 1.6 to 1.8 times too high for five of nine films with much La or Zr, and only 0.4 to 0.6 of the four highest measured constants, those of Nb₂O₅, SrTa₂O₆, LaLuO₃ and a bismuth borate.", "electronic_dielectric_constant": 3.74, "static_dielectric_constant": 13.1, "mean_born_charges_e": {"Al": 2.92, "Hf": 4.73, "O": -2.27, "Zr": 4.95}}, "run_times": ["r²SCAN+rVV10 relaxation, perturbation theory with a field and Allen–Feldman sums in our DFT code (102 atoms): 593 s on 16 vCPUs (AMD EPYC)."]}